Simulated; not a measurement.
{"formula": "LiAlAs2O7", "space_group": "C2", "property": "electric field gradients and quadrupole couplings", "method": {"name": "r²SCAN", "program": "dft", "known_error": "In our tests on 74 crystals, 83 quadrupole couplings of various elements lay typically 10% from the measured ones, and within 25% four times in five, though small ones can be far off."}, "notes": ["The gradients are for atoms at rest. Vzz is the tensor's principal value of largest size. A coupling is the size of eQVzz/h, for the isotope's tabulated quadrupole moment Q (Stone, IAEA, INDC(NDS)-0833, 2021). A site's number counts its element's sites in the structure's order.", "The remaining notes are on the crystal's structure and ground state.", "The gap in r²SCAN is typically 20 to 30% too narrow, by our tests."], "values": {"sites": {"Li": {"Vzz_1e21_V_per_m2": 0.21, "asymmetry": 0.75, "isotope": "7Li", "quadrupole_coupling_size_MHz": 0.199, "highest_NQR_line_MHz": 0.109}, "Al": {"Vzz_1e21_V_per_m2": 0.56, "asymmetry": 0.16, "isotope": "27Al", "quadrupole_coupling_size_MHz": 1.99, "highest_NQR_line_MHz": 0.595}, "As": {"Vzz_1e21_V_per_m2": 12.0, "asymmetry": 0.15, "Vzz_axis": "towards a neighbouring O", "isotope": "75As", "quadrupole_coupling_size_MHz": 90.0, "highest_NQR_line_MHz": 45.2}, "O1": {"Vzz_1e21_V_per_m2": 14.4, "asymmetry": 0.65, "isotope": "17O", "quadrupole_coupling_size_MHz": 8.91, "highest_NQR_line_MHz": 2.5}, "O2": {"Vzz_1e21_V_per_m2": 14.2, "asymmetry": 0.25, "isotope": "17O", "quadrupole_coupling_size_MHz": 8.77, "highest_NQR_line_MHz": 2.6}, "O3": {"Vzz_1e21_V_per_m2": 14.7, "asymmetry": 0.12, "isotope": "17O", "quadrupole_coupling_size_MHz": 9.12, "highest_NQR_line_MHz": 2.73}, "O4": {"Vzz_1e21_V_per_m2": 14.7, "asymmetry": 0.3, "isotope": "17O", "quadrupole_coupling_size_MHz": 9.11, "highest_NQR_line_MHz": 2.68}}}, "structure": {"cell": {"a": 6.595, "b": 8.008, "c": 4.642, "beta": 104.28}, "sites": [["Li", "2a", 0, 0, 0], ["Al", "2a", 0, 0.3749, 0], ["As", "4c", 0.2142, 0.7175, 0.406], ["O", "2b", 0, 0.8115, 0.5], ["O", "4c", 0.1056, 0.1972, 0.2706], ["O", "4c", 0.1487, 0.5302, 0.2641], ["O", "4c", 0.2459, 0.3583, 0.8418]], "relaxed_in": "r²SCAN", "starting_structure": "a calculated one from the Materials Project"}, "ground_state": {"method": "r²SCAN", "program": "dft", "energy_above_hull_meV_per_atom": 0, "magnetic_order": "none"}, "notes_on_the_results": {"notes": ["By Löwdin's projections, As's p orbital along the axis of Vzz holds 0.65 electrons, and the two across it 0.66 each on average. These counts move charge from anions to cations, so they compare only between sites with like neighbours, and to about 0.03 electron. In our tests an imbalance of under 0.2 electron followed the gradient poorly."]}, "run_times": {"this_property": ["r²SCAN single point with electric field gradients (11 atoms, 324 k-points): 17 s on 4 vCPUs (AMD EPYC).", "r²SCAN single point (11 atoms, 324 k-points): 26 s on 4 vCPUs (AMD EPYC).", "Together these used 2.9 vCPU-minutes."]}}